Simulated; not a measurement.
{"material": "amorphous Sb₃₂Ge₁₃Te₅₅", "nominal_atomic_percent": {"Ge": 13.0, "Sb": 32.0, "Te": 55.0}, "how_its_cells_were_made": "A learned potential (a NEP) cooled 6 melts of about 100 atoms (starting temperature 1200 K) at 0.7 to 6.3 K/ps, under 0.3 GPa, and another, PET-MAD, annealed them. VASP, in r²SCAN+rVV10 without spin, then relaxed each glass's atoms and volume at 0 K. The melts were cooled under a load, which was chosen to bring six trial glasses near their measured densities. So fast a quench leaves more disorder than a real glass has, and the composition may really crystallise or unmix.", "cell": "Number 6 of 6. One cell's values scatter about the glass's.", "atoms_in_the_cell": {"Ge": 13, "Sb": 32, "Te": 55}, "structure": {"method": "A learned potential's quench, last relaxed in r²SCAN+rVV10 by our DFT code.", "cubic_cell_side_angstrom": 14.984, "positions_angstrom": {"Ge": [[0.93, 2.24, 10.31], [6.41, 11.42, 11.37], [10.66, 11.23, 5.43], [2.61, 3.9, 9.67], [2.92, 10.27, 6.67], [3.44, 14.03, 0.11], [0.38, 14.02, 2.74], [7.65, 9.12, 14.9], [13.98, 13.98, 14.74], [8.59, 0.25, 9.24], [8.73, 11.86, 10.54], [0.23, 9.91, 13.56], [6.14, 12.46, 7.36]], "Sb": [[2.62, 6.18, 6.18], [6.63, 2.79, 9.01], [8.27, 6.21, 3.34], [13.91, 8.71, 5.73], [13.98, 13.69, 10.52], [2.07, 1.93, 5.8], [12.8, 9.99, 9.43], [3.85, 3.75, 7.24], [14.56, 2.67, 1.7], [1.34, 1.81, 13.0], [3.88, 14.61, 10.62], [1.27, 7.91, 10.09], [7.82, 6.27, 7.35], [3.56, 11.45, 3.36], [12.1, 1.01, 10.75], [11.31, 8.73, 7.27], [9.5, 0.21, 1.8], [14.17, 1.8, 6.72], [7.09, 1.75, 13.02], [13.71, 4.32, 5.43], [14.46, 12.88, 6.32], [9.62, 4.46, 14.81], [7.53, 11.77, 3.09], [10.42, 2.42, 3.49], [13.01, 6.56, 14.46], [4.53, 4.39, 14.45], [10.99, 10.29, 1.12], [10.48, 3.5, 7.82], [9.12, 7.58, 10.65], [1.79, 6.78, 1.71], [4.06, 10.33, 14.42], [6.34, 0.7, 4.69]], "Te": [[5.91, 5.55, 9.35], [13.79, 8.04, 12.19], [0.03, 5.96, 7.4], [6.15, 6.79, 5.14], [9.17, 3.27, 10.36], [2.4, 8.0, 14.2], [9.68, 9.53, 3.54], [10.34, 5.89, 5.19], [13.48, 0.55, 4.21], [4.24, 2.44, 11.31], [5.39, 1.76, 0.27], [10.4, 7.85, 14.72], [13.18, 11.24, 4.33], [7.08, 4.67, 13.03], [7.91, 8.91, 8.5], [9.52, 14.12, 11.55], [6.07, 10.66, 5.48], [12.83, 7.28, 3.47], [13.55, 1.45, 13.63], [1.97, 13.42, 4.92], [4.82, 5.79, 1.77], [10.99, 0.68, 7.96], [2.05, 0.89, 1.65], [1.88, 14.02, 12.67], [2.05, 10.27, 11.49], [4.99, 14.77, 7.05], [14.41, 8.63, 1.53], [11.89, 13.72, 1.49], [9.76, 1.64, 14.2], [10.45, 10.03, 11.4], [2.46, 5.77, 11.52], [13.02, 12.3, 12.8], [4.61, 2.81, 4.16], [12.12, 12.58, 8.65], [9.38, 13.55, 4.58], [0.51, 10.77, 7.94], [5.8, 13.27, 13.08], [2.05, 9.13, 4.37], [0.81, 4.66, 14.92], [3.57, 8.04, 8.15], [13.61, 3.3, 9.86], [11.41, 6.59, 9.18], [6.33, 9.02, 12.49], [5.52, 9.53, 1.77], [1.92, 11.79, 0.95], [11.96, 4.11, 1.81], [7.92, 3.44, 2.63], [1.09, 4.02, 3.89], [4.68, 11.48, 9.32], [11.37, 4.92, 12.62], [1.67, 0.23, 8.74], [8.7, 12.65, 8.0], [7.98, 3.11, 6.49], [8.74, 11.6, 14.93], [5.48, 13.88, 2.59]]}}, "density": {"method": "The volume that VASP's r²SCAN+rVV10 gave after the learned potential's quench.", "known_error": "It was about 4% under the measured density in 32 chalcogenide glasses and films.", "g_per_cm3": 5.85}, "thermal_conductivity": {"method": "Calculated by the harmonic theory of Allen and Feldman, in r²SCAN+rVV10 without spin, by our plane-wave PAW DFT code. That relaxed the cell's atoms again at its volume, to 0.003 eV/Å, and found its force constants by perturbation theory, at 300 eV and Γ. They were interpolated to 4×4×4 wavevectors, with the long-ranged forces of the Born charges. A mode's diffusivity sums its couplings to the others by the heat flux, and we gave that sum's delta function a Gaussian's standard deviation of 0.27 meV, which is four spacings of the lower half of the modes. The modes have Bose–Einstein statistics, and the structure is frozen at every temperature. Anharmonicity, the long free paths of sound waves, any electrons' heat and a film's interfaces are left out.", "known_error": "It usually reads low, and it failed its check on changes. For about 35 chalcogenide glasses and films at room temperature, it gave a median of about 0.75 of the measured value, and 0.6 to 1.15 for eight in ten. Most bulk selenides read about 0.7, as did Ge₂Sb₂Te₅, the best-measured film, while one laboratory's films and two Te-rich glasses mostly read high. It followed the changes among bulk Ge–Ga–Se glasses, but among like tellurides it did worse than assuming none. Other temperatures are unchecked, and many such glasses soften or crystallise below 600 K.", "at_300_k_w_per_m_k": 0.164, "along_x_y_and_z_at_300_k_w_per_m_k": [0.165, 0.163, 0.164], "by_temperature_w_per_m_k": {"100 K": 0.153, "150 K": 0.16, "200 K": 0.162, "250 K": 0.164, "300 K": 0.164, "400 K": 0.165, "500 K": 0.165, "600 K": 0.165}}, "dielectric_response": {"method": "Perturbation theory in r²SCAN+rVV10 by our DFT code, on one shifted k-point, with the ions' part from the harmonic modes at Γ. One soft mode can dominate that part in a cell.", "known_error": "These weren't checked against measurements, and defect levels in a quenched cell's gap can inflate them. In 99 chalcogenide cells the electronic constant was a median 6% above that of a method in VASP, and the static one 9%. In this cell, the program warned that the k-points may be too few for this response.", "electronic_dielectric_constant": 23.6, "static_dielectric_constant": 56.4, "mean_born_charges_e": {"Ge": 2.07, "Sb": 3.33, "Te": -2.43}}, "notes_on_the_results": {"remarks": ["5 of the 6 melts showed Bragg peaks at first, and ended amorphous only when cooled again, faster."]}, "run_times": ["r²SCAN+rVV10 relaxation, perturbation theory with a field and Allen–Feldman sums in our DFT code (100 atoms): 3,364 s on 16 vCPUs (AMD EPYC)."]}